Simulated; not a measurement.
{"material": "amorphous Si₈₄Zr₁₆ oxynitride with 79% N", "nominal_atomic_percent": {"N": 46.54, "O": 12.37, "Si": 34.52, "Zr": 6.57}, "how_its_cells_were_made": "The learned potential PET-MAD-S 1.6 cooled 6 melts of about 101 atoms (starting temperature 3700 to 4200 K) at 80 to 92 K/ps, with its pressure corrected to DFT's, to 45% of their starting temperature, and then to 300 K in a few ps. VASP, in r²SCAN+rVV10 without spin, then relaxed each glass's atoms and volume at 0 K. Springs kept the hot anions from pairing. So fast a quench leaves more disorder than a real glass has, and the composition may really crystallise or unmix.", "cell": "Number 3 of 6. One cell's values scatter about the glass's.", "atoms_in_the_cell": {"N": 48, "O": 12, "Si": 35, "Zr": 7}, "structure": {"method": "A learned potential's quench, last relaxed in r²SCAN+rVV10 by our DFT code.", "cubic_cell_side_angstrom": 10.516, "positions_angstrom": {"N": [[8.6, 1.03, 0.74], [10.28, 4.84, 8.5], [1.44, 8.64, 0.99], [9.4, 5.86, 2.81], [7.11, 4.59, 2.06], [4.05, 9.41, 2.13], [1.42, 5.53, 0.22], [6.18, 6.86, 5.86], [3.55, 5.94, 5.39], [0.01, 8.08, 3.59], [9.22, 8.69, 1.2], [6.57, 3.85, 9.68], [5.13, 10.0, 7.01], [8.75, 6.8, 5.89], [10.22, 9.69, 9.04], [4.81, 4.05, 1.89], [2.22, 1.18, 6.83], [8.44, 0.79, 7.9], [4.48, 10.22, 4.57], [0.59, 5.39, 5.28], [3.51, 7.58, 0.08], [2.4, 7.07, 2.72], [5.98, 6.26, 0.07], [7.25, 4.09, 5.09], [3.34, 1.63, 2.6], [5.24, 4.45, 7.23], [7.68, 6.01, 8.15], [2.43, 3.55, 6.36], [2.49, 3.11, 0.89], [10.38, 2.68, 6.96], [8.81, 5.4, 0.11], [6.77, 1.99, 2.98], [5.96, 1.97, 5.69], [9.81, 3.42, 1.9], [4.34, 2.34, 8.67], [4.28, 6.86, 7.95], [0.77, 1.09, 1.53], [2.64, 4.54, 3.29], [8.57, 1.63, 5.2], [7.59, 8.81, 7.71], [3.3, 0.37, 10.51], [7.81, 3.21, 7.47], [5.17, 6.49, 3.04], [1.84, 3.15, 8.93], [9.42, 0.04, 3.29], [1.82, 10.08, 3.59], [0.79, 2.19, 4.27], [6.17, 0.44, 9.3]], "O": [[7.06, 9.99, 4.88], [9.57, 9.66, 6.05], [5.65, 1.96, 0.61], [7.71, 7.78, 3.24], [1.82, 6.13, 7.49], [3.86, 4.78, 9.66], [2.11, 8.13, 6.06], [2.66, 8.94, 8.25], [5.52, 8.6, 9.43], [6.92, 9.86, 2.03], [10.45, 7.3, 9.68], [9.93, 2.53, 9.82]], "Si": [[8.77, 4.75, 1.68], [8.49, 10.22, 1.77], [2.18, 6.94, 0.95], [2.4, 1.44, 1.09], [1.26, 2.33, 5.9], [4.84, 7.16, 9.61], [3.37, 3.35, 2.35], [0.22, 3.23, 8.57], [2.89, 2.52, 7.73], [4.79, 1.18, 9.94], [10.36, 8.75, 10.39], [8.68, 10.5, 4.84], [1.46, 8.54, 2.83], [2.41, 4.19, 10.15], [9.07, 9.77, 7.86], [2.1, 5.19, 6.1], [3.52, 6.03, 3.64], [9.95, 2.03, 0.91], [2.72, 7.48, 7.58], [9.22, 7.57, 2.58], [6.4, 3.43, 6.5], [3.48, 0.08, 3.26], [7.31, 5.42, 9.71], [5.71, 0.29, 5.63], [8.81, 1.98, 6.83], [3.26, 9.23, 0.62], [5.07, 3.9, 8.89], [6.15, 2.99, 1.86], [0.52, 0.78, 3.26], [7.47, 7.25, 6.99], [6.15, 9.59, 8.32], [10.34, 5.74, 9.91], [7.2, 2.43, 4.47], [5.68, 5.51, 1.64], [4.87, 6.02, 6.56]], "Zr": [[7.61, 1.86, 9.53], [5.8, 8.86, 3.21], [9.06, 4.9, 6.89], [0.57, 4.29, 3.44], [3.12, 9.94, 6.49], [0.11, 7.53, 5.5], [7.23, 5.96, 4.22]]}}, "density": {"method": "The volume that VASP's r²SCAN+rVV10 gave after the learned potential's quench.", "known_error": "It was 4% from the measured density (root mean square) in 45 oxide glasses and dense films.", "g_per_cm3": 3.55}, "thermal_conductivity": {"method": "Calculated by the harmonic theory of Allen and Feldman, in r²SCAN+rVV10 without spin, by our plane-wave PAW DFT code. That relaxed the cell's atoms again at its volume, to 0.003 eV/Å, and found its force constants by perturbation theory, at 500 eV and Γ. They were interpolated to 4×4×4 wavevectors, with the long-ranged forces of the Born charges. A mode's diffusivity sums its couplings to the others by the heat flux, and we gave that sum's delta function a Gaussian's standard deviation of 1.6 meV, which is four spacings of the lower half of the modes. The modes have Bose–Einstein statistics, and the structure is frozen at every temperature. Anharmonicity, the long free paths of sound waves, any electrons' heat and a film's interfaces are left out.", "known_error": "It usually reads low, and it failed its check on films. For about 55 bulk oxide glasses at room temperature, it gave a median 0.8 of the measured value, and 0.65 to 1.1 for eight in ten. About a quarter of those were measured as diffusivities, which we multiplied by our own heat capacities. For 19 oxide and nitride films the median was 0.8 too, but that range was 0.5 to 1.6, and it predicted the changes between one laboratory's films no better than assuming none. In–Zn and In–Ga–Zn oxides read 0.45 to 0.75, and no oxide of Hf or Zr could be checked. Other temperatures are nearly unchecked, and the cold values can be much lower still, as Si₃N₄'s was at 100 K.", "cautions": ["Some of these results are doubtful; see the notes after them."], "at_300_k_w_per_m_k": 1.11, "along_x_y_and_z_at_300_k_w_per_m_k": [1.11, 1.18, 1.05], "by_temperature_w_per_m_k": {"100 K": 0.416, "150 K": 0.66, "200 K": 0.854, "250 K": 1.0, "300 K": 1.11, "400 K": 1.26, "500 K": 1.36, "600 K": 1.42}, "notes_on_the_results": {"cautions": ["In this cell, halving or doubling the Gaussian changes the value at 100 K by 12%."]}}, "dielectric_response": {"method": "Perturbation theory in r²SCAN+rVV10 by our DFT code, on a shifted 2×2×2 mesh, with the ions' part from the harmonic modes at Γ. One soft mode can dominate that part in a cell.", "known_error": "These weren't themselves checked against measurements. In 356 oxide cells both constants were a median 2% above those of a method in VASP, whose static constant erred by about 25% against measured oxides. That one was 1.6 to 1.8 times too high for five of nine films with much La or Zr, and only 0.4 to 0.6 of the four highest measured constants, those of Nb₂O₅, SrTa₂O₆, LaLuO₃ and a bismuth borate.", "electronic_dielectric_constant": 4.49, "static_dielectric_constant": 10.8, "mean_born_charges_e": {"N": -2.55, "O": -2.22, "Si": 3.35, "Zr": 4.51}}, "run_times": ["r²SCAN+rVV10 relaxation, perturbation theory with a field and Allen–Feldman sums in our DFT code (102 atoms): 414 s on 16 vCPUs (AMD EPYC)."]}